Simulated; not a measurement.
{"formula": "SrUO4", "space_group": "Pbcm", "property": "phonon spectrum", "method": {"name": "harmonic phonons by finite displacements in r²SCAN", "program": "The DFT code for the forces and phonopy 4.13 for the interpolation, with our own scripts for the force constants and sums", "known_error": "In our tests of r²SCAN on insulators without moments, the highest optical frequency at Γ, without any longitudinal shift, was typically 1.3% from the measured one (91 crystals) and the entropy at 298 K 1.2% (62), with nine in ten within about 6 and 4%, but one soft polar mode was 30% too low."}, "notes": ["The force constants are from frozen waves at 8 distinct wavevectors, on a superlattice that is at least 11 Å across.", "The LO–TO splitting is from Born charges and ε∞ found by perturbation theory with r²SCAN.", "The optical frequencies at Γ are without the shift of the longitudinal modes.", "The sums over the modes are given whether or not the crystal survives to each temperature, and leave out anharmonicity and thermal expansion.", "An instability between the calculated wavevectors could be missed, as could a weak one to a uniform strain.", "The Debye temperature is that of a Debye spectrum with the same mean frequency, and can lie far from the usual one, which rests on the sound waves.", "The dispersion's lines are in the reciprocal axes of the conventional cell, and run from Γ up to the wave that doubles the primitive cell. A point with * is interpolated, which is least sure for the lowest branches, and can make a real mode imaginary. At ζ = 0 the longitudinal modes have their shift for that direction.", "Wavevectors q are in the reciprocal axes of the conventional cell.", "The vibrations are calculated without spin–orbit coupling, which can shift them with such heavy atoms.", "The remaining notes are on the crystal's structure and ground state.", "A real form can lie above another if it is made at high pressure or temperature. DFT can also misrank two forms, as r²SCAN puts rutile above anatase, and hcp Co above bcc.", "Where empty 5f levels set the gap, that in r²SCAN can be far narrower than a hybrid functional's, and we haven't tested it against measurement.", "With spin–orbit coupling a gap in r²SCAN is usually too narrow, so it needn't be nearer the real one than the gap without."], "values": {"has_imaginary_modes": false, "highest_frequency_cm-1": 836, "optical_frequencies_at_gamma_cm-1": [46, 62, 65, 66, 81, 92, 93, 94, 105, 109, 111, 113, 116, 121, 130, 134, 136, 136, 141, 161, 162, 164, 181, 193, 199, 200, 204, 206, 227, 232, 238, 240, 246, 248, 250, 253, 272, 273, 273, 277, 281, 294, 308, 309, 323, 326, 366, 370, 372, 386, 393, 397, 400, 403, 428, 436, 448, 453, 519, 530, 532, 668, 695, 729, 732, 738, 743, 747, 759], "highest_longitudinal_frequency_at_gamma_cm-1": 836, "frequencies_at_zone_boundary_cm-1": {"q = (1/2, 0, 0)": [31, 50, 61, 64, 70, 74, 78, 88, 88, 92, 98, 102, 103, 104, 112, 118, 119, 130, 138, 139, 140, 143, 157, 173, 173, 184, 192, 195, 196, 196, 198, 204, 211, 225, 226, 233, 246, 250, 253, 253, 258, 290, 300, 308, 315, 326, 328, 330, 330, 355, 366, 373, 378, 388, 396, 411, 421, 426, 445, 449, 456, 456, 483, 505, 701, 723, 736, 752, 753, 754, 762, 816], "q = (0, 0, 1/2)": [44, 44, 50, 50, 71, 71, 79, 79, 97, 97, 101, 101, 108, 108, 118, 118, 133, 133, 135, 135, 148, 148, 152, 152, 167, 167, 179, 179, 198, 198, 204, 204, 246, 246, 246, 246, 250, 250, 266, 266, 274, 274, 302, 302, 310, 310, 317, 317, 368, 368, 378, 378, 382, 382, 385, 385, 396, 396, 435, 435, 531, 531, 565, 565, 718, 718, 728, 728, 741, 741, 753, 753], "q = (0, 1/2, 0)": [44, 44, 45, 45, 79, 79, 94, 94, 95, 95, 100, 100, 107, 107, 110, 110, 132, 132, 134, 134, 136, 136, 150, 150, 160, 160, 180, 180, 217, 217, 219, 219, 229, 229, 237, 237, 249, 249, 271, 271, 282, 282, 289, 289, 313, 313, 322, 322, 361, 361, 366, 366, 380, 380, 388, 388, 406, 406, 448, 448, 528, 528, 566, 566, 683, 683, 734, 734, 752, 752, 754, 754], "q = (1/2, 1/2, 0)": [47, 47, 69, 69, 84, 84, 87, 87, 92, 92, 95, 95, 108, 108, 117, 117, 122, 122, 128, 128, 151, 151, 156, 156, 169, 169, 178, 178, 200, 200, 206, 206, 222, 222, 228, 228, 239, 239, 263, 263, 290, 290, 292, 292, 324, 324, 340, 340, 359, 359, 365, 365, 385, 385, 386, 386, 406, 406, 446, 446, 475, 475, 492, 492, 713, 713, 750, 750, 758, 758, 780, 780], "q = (1/2, 0, 1/2)": [50, 50, 59, 59, 87, 87, 88, 88, 98, 98, 104, 104, 106, 106, 122, 122, 127, 127, 130, 130, 146, 146, 148, 148, 159, 159, 189, 189, 198, 198, 201, 201, 210, 210, 212, 212, 254, 254, 279, 279, 293, 293, 301, 301, 318, 318, 327, 327, 356, 356, 370, 370, 386, 386, 390, 390, 401, 401, 440, 440, 484, 484, 491, 491, 720, 720, 750, 750, 753, 753, 782, 782], "q = (0, 1/2, 1/2)": [57, 57, 57, 57, 79, 79, 79, 79, 112, 112, 112, 112, 117, 117, 117, 117, 126, 126, 126, 126, 141, 141, 141, 141, 175, 175, 175, 175, 187, 187, 187, 187, 245, 245, 245, 245, 272, 272, 272, 272, 281, 281, 281, 281, 324, 324, 324, 324, 362, 362, 362, 362, 390, 390, 390, 390, 400, 400, 400, 400, 553, 553, 553, 553, 719, 719, 719, 719, 749, 749, 749, 749], "q = (1/2, 1/2, 1/2)": [66, 66, 66, 66, 88, 88, 88, 88, 98, 98, 98, 98, 112, 112, 112, 112, 128, 128, 128, 128, 145, 145, 145, 145, 179, 179, 179, 179, 191, 191, 191, 191, 214, 214, 214, 214, 269, 269, 269, 269, 303, 303, 303, 303, 322, 322, 322, 322, 362, 362, 362, 362, 390, 390, 390, 390, 408, 408, 408, 408, 492, 492, 492, 492, 741, 741, 741, 741, 763, 763, 763, 763]}, "dispersion_cm-1": {"(ζ, 0, 0)": {"ζ = 0": [0, 0, 0, 46, 62, 65, 66, 81, 92, 93, 94, 105, 109, 113, 113, 116, 121, 130, 136, 136, 141, 141, 161, 164, 177, 193, 199, 200, 204, 206, 210, 227, 232, 238, 240, 246, 248, 250, 253, 272, 273, 273, 277, 281, 295, 308, 309, 323, 326, 366, 370, 372, 393, 397, 400, 400, 428, 434, 436, 448, 453, 519, 530, 532, 668, 695, 729, 732, 743, 747, 759, 836], "ζ = 1/4*": [21, 22, 57, 61, 64, 71, 76, 83, 86, 92, 93, 98, 106, 109, 114, 117, 117, 131, 132, 132, 141, 143, 161, 169, 182, 191, 195, 200, 201, 203, 204, 213, 216, 224, 236, 238, 250, 253, 253, 256, 264, 281, 289, 295, 308, 319, 319, 325, 328, 365, 366, 372, 390, 393, 395, 404, 427, 429, 440, 447, 451, 490, 507, 518, 687, 710, 731, 740, 750, 751, 760, 827], "ζ = 1/2": [31, 50, 61, 64, 70, 74, 78, 88, 88, 92, 98, 102, 103, 104, 112, 118, 119, 130, 138, 139, 140, 143, 157, 173, 173, 184, 192, 195, 196, 196, 198, 204, 211, 225, 226, 233, 246, 250, 253, 253, 258, 290, 300, 308, 315, 326, 328, 330, 330, 355, 366, 373, 378, 388, 396, 411, 421, 426, 445, 449, 456, 456, 483, 505, 701, 723, 736, 752, 753, 754, 762, 816]}, "(0, ζ, 0)": {"ζ = 0": [0, 0, 0, 46, 62, 66, 68, 81, 92, 93, 94, 105, 109, 111, 116, 119, 121, 130, 134, 136, 136, 141, 161, 162, 164, 181, 193, 199, 200, 206, 206, 227, 232, 238, 246, 248, 250, 253, 265, 272, 273, 277, 281, 293, 294, 309, 309, 323, 326, 366, 370, 372, 386, 393, 397, 400, 403, 428, 448, 453, 519, 530, 532, 598, 668, 695, 729, 738, 743, 747, 759, 762], "ζ = 1/4*": [19, 24, 52, 60, 62, 69, 74, 78, 90, 95, 96, 105, 109, 109, 119, 121, 126, 130, 135, 135, 137, 139, 152, 156, 158, 180, 183, 185, 205, 213, 219, 225, 231, 235, 237, 238, 248, 263, 270, 270, 272, 276, 281, 300, 305, 307, 314, 323, 342, 363, 366, 369, 379, 388, 396, 403, 404, 414, 448, 449, 522, 532, 542, 589, 673, 692, 730, 737, 745, 749, 757, 759], "ζ = 1/2": [44, 44, 45, 45, 79, 79, 94, 94, 95, 95, 100, 100, 107, 107, 110, 110, 132, 132, 134, 134, 136, 136, 150, 150, 160, 160, 180, 180, 217, 217, 219, 219, 229, 229, 237, 237, 249, 249, 271, 271, 282, 282, 289, 289, 313, 313, 322, 322, 361, 361, 366, 366, 380, 380, 388, 388, 406, 406, 448, 448, 528, 528, 566, 566, 683, 683, 734, 734, 752, 752, 754, 754]}, "(0, 0, ζ)": {"ζ = 0": [0, 0, 0, 46, 65, 66, 67, 81, 92, 93, 96, 105, 111, 113, 116, 120, 121, 130, 134, 136, 136, 141, 161, 162, 164, 181, 193, 199, 200, 204, 210, 227, 232, 238, 240, 246, 250, 252, 272, 273, 273, 277, 281, 286, 293, 308, 309, 323, 326, 366, 370, 372, 386, 393, 397, 400, 403, 434, 436, 448, 519, 530, 532, 598, 695, 728, 729, 732, 738, 743, 747, 759], "ζ = 1/4*": [20, 23, 53, 57, 62, 64, 73, 86, 86, 95, 101, 103, 104, 111, 113, 123, 125, 131, 134, 140, 140, 142, 153, 161, 167, 172, 188, 195, 199, 202, 205, 207, 240, 242, 247, 249, 252, 252, 266, 267, 271, 274, 293, 294, 304, 311, 312, 316, 343, 365, 371, 376, 384, 390, 391, 397, 400, 425, 434, 436, 523, 533, 542, 588, 702, 726, 731, 732, 734, 746, 746, 757], "ζ = 1/2": [44, 44, 50, 50, 71, 71, 79, 79, 97, 97, 101, 101, 108, 108, 118, 118, 133, 133, 135, 135, 148, 148, 152, 152, 167, 167, 179, 179, 198, 198, 204, 204, 246, 246, 246, 246, 250, 250, 266, 266, 274, 274, 302, 302, 310, 310, 317, 317, 368, 368, 378, 378, 382, 382, 385, 385, 396, 396, 435, 435, 531, 531, 565, 565, 718, 718, 728, 728, 741, 741, 753, 753]}}, "density_of_states": {"bin_width_cm-1": 50, "percent_of_modes": [2, 13, 17, 10, 9, 10, 7, 11, 5, 2, 3, 1, 0, 1, 5, 5, 0]}, "mean_frequency_cm-1": 293, "mean_frequency_by_element_cm-1": {"Sr": 120, "U": 163, "O": 368}, "debye_temperature_of_the_mean_frequency_K": 562, "widest_gap_cm-1": 70, "branch_groups": [{"branches": 64, "range_cm-1": [0, 598], "kinetic_energy_percent": {"O": 63, "Sr": 19, "U": 18}}, {"branches": 8, "range_cm-1": [668, 836], "kinetic_energy_percent": {"O": 94}}], "zero_point_energy_meV_per_atom": 54.4, "vibrational_free_energy_meV_per_atom": {"50 K": 54, "100 K": 51, "200 K": 38, "298 K": 16, "600 K": -89, "1000 K": -285}, "vibrational_entropy_J_per_K_mol_atoms": {"50 K": 2.5, "100 K": 7.7, "200 K": 17.5, "298 K": 25.1, "600 K": 40.7, "1000 K": 53.0}, "isochoric_heat_capacity_J_per_K_mol_atoms": {"50 K": 4.8, "100 K": 10.7, "200 K": 17.4, "298 K": 20.5, "600 K": 23.6, "1000 K": 24.4}, "isochoric_specific_heat_at_298_K_J_per_g_K": 0.316, "mean_on_site_force_constant_N_per_m": {"Sr": 90, "U": 674, "O": 164}, "rms_displacement_along_one_axis_at_298_K_Å": {"Sr": 0.1, "U": 0.067, "O": 0.111}, "rms_displacement_along_one_axis_at_0_K_Å": {"Sr": 0.043, "U": 0.026, "O": 0.064}, "rms_displacement_by_axis_at_298_K_Å": {"Sr": {"a": 0.093, "b": 0.099, "c": 0.107}, "U": {"a": 0.072, "b": 0.067, "c": 0.063}, "O": {"a": 0.102, "b": 0.117, "c": 0.111}}}, "measured": ["Measured on SrUO4 (α (rhombohedral), R-3m): heat capacity 130.62 J/(mol K), or 21.77 J/(K·mol of atoms) (298.15 K, low-temperature calorimetry).", "Measured on SrUO4 (α (rhombohedral), R-3m): heat capacity 130.62 J/(mol K) (298.15 K, low-temperature calorimetry).", "Measured on SrUO4 (α (rhombohedral), R-3m): heat capacity 21.77 J/(K·mol of atoms) (298.15 K, low-temperature calorimetry).", "Measured on SrUO4 (α (rhombohedral), R-3m): standard entropy 153.15 J/(mol K), or 25.525 J/(K·mol of atoms) (298.15 K, low-temperature calorimetry).", "Measured on SrUO4 (α, R-3m): standard entropy 153.2 J/(mol K) (298.15 K, adiabatic calorimetry)."], "structure": {"cell": {"a": 5.515, "b": 7.978, "c": 8.148}, "sites": [["Sr", "4d", 0.4773, 0.1989, 0.25], ["U", "4a", 0, 0, 0], ["O", "4c", 0.1717, 0.25, 0], ["O", "4d", 0.1373, 0.5335, 0.25], ["O", "8e", 0.3009, 0.5808, 0.5798]], "relaxed_in": "r²SCAN", "starting_structure": "a calculated one from the Materials Project"}, "ground_state": {"method": "r²SCAN", "program": "dft", "energy_above_hull_meV_per_atom": 19, "magnetic_order": "none"}, "notes_on_the_results": {"notes": ["The zone's boundary is listed only where a wave doubles the cell. The softest mode there has 62% of its kinetic energy on U, 26% on O and 12% on Sr. O moves furthest.", "The remaining notes are on the crystal's structure and ground state.", "The crystal lies 19 meV per atom above another structure of this formula, one from the Materials Project in space group R-3m."]}, "run_times": {"this_property": ["r²SCAN single point (24 atoms, 64 k-points): 45 s on 4 vCPUs (Intel Xeon).", "r²SCAN single point, 92 runs: from 10 s (24 atoms, 64 k-points) to 79 s (48 atoms, 32 k-points) on 16 vCPUs, summing to 68 min.", "r²SCAN DFPT permittivity and Born charges with their ground state (24 atoms, 48 k-points, 192-point k-mesh for the field's response in a reduced basis): 4.4 min on 16 vCPUs (AMD EPYC).", "phonopy, phonon spectrum and thermal properties from given force constants (24 atoms): 8 s on 4 vCPUs (Intel Xeon).", "phonopy, phonon density of states from given force constants (24 atoms): 2 s on 4 vCPUs (Intel Xeon).", "phonopy, phonon dispersion from given force constants (24 atoms): 2 s on 4 vCPUs (Intel Xeon).", "Together these used 19 vCPU-hours."]}}